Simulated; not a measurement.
{"formula": "BaMg4In8", "space_group": "I4/mmm", "property": "electric field gradients and quadrupole couplings", "method": {"name": "r²SCAN", "program": "dft", "known_error": "In our tests on 74 crystals, 83 quadrupole couplings of various elements lay typically 10% from the measured ones, and within 25% four times in five, though small ones can be far off."}, "notes": ["The gradients are for atoms at rest. Vzz is the tensor's principal value of largest size. A coupling is the size of eQVzz/h, for the isotope's tabulated quadrupole moment Q (Stone, IAEA, INDC(NDS)-0833, 2021). A site's number counts its element's sites in the structure's order.", "Spin–orbit coupling is left out, which can move the gradients at and beside In. In our tests it moved some heavy elements' by next to nothing, and Bi's in Bi₂Se₃ by over half."], "caution": "Some of these results are doubtful; see the notes after them.", "values": {"sites": {"Ba": {"Vzz_1e21_V_per_m2": 1.8, "asymmetry": 0.0, "isotope": "137Ba", "quadrupole_coupling_size_MHz": 10.3, "highest_NQR_line_MHz": 5.13}, "Mg": {"Vzz_1e21_V_per_m2": -0.28, "asymmetry": 0.27, "isotope": "25Mg", "quadrupole_coupling_size_MHz": 1.37, "highest_NQR_line_MHz": 0.404}, "In1": {"Vzz_1e21_V_per_m2": 9.1, "asymmetry": 0.42, "Vzz_axis": "along c", "isotope": "115In", "quadrupole_coupling_size_MHz": 170, "highest_NQR_line_MHz": 27.9}, "In2": {"Vzz_1e21_V_per_m2": 8.11, "asymmetry": 0.16, "Vzz_axis": "at right angles to c", "isotope": "115In", "quadrupole_coupling_size_MHz": 151, "highest_NQR_line_MHz": 25.2}}}, "structure": {"cell": {"a": 10.334, "c": 6.255}, "sites": [["Ba", "2a", 0, 0, 0], ["Mg", "8f", 0.25, 0.25, 0.25], ["In", "8i", 0.3489, 0, 0], ["In", "8j", 0.2771, 0.5, 0]], "relaxed_in": "r²SCAN", "starting_structure": "a calculated one from the Alexandria database"}, "ground_state": {"method": "r²SCAN", "program": "dft", "energy_above_hull_meV_per_atom": 37, "magnetic_order": "none"}, "notes_on_the_results": {"notes": ["By Löwdin's projections, In1's p orbital along the axis of Vzz holds 0.60 electrons, and the two across it 0.81 each on average; In2's p orbital along the axis of Vzz holds 0.62 electrons, and the two across it 0.86 each on average. These counts move charge from anions to cations, so they compare only between sites with like neighbours, and to about 0.03 electron. In our tests such counts followed large changes of a gradient, but not always those of about 10%.", "At Ba and Mg, a coarser mesh of k-points may change the gradient by up to a quarter, or by 0.04 × 10²¹ V/m² where it is small."]}, "run_times": {"this_property": ["r²SCAN single point with electric field gradients (13 atoms, 640 k-points): 13 s on 16 vCPUs (AMD EPYC).", "r²SCAN single point with electric field gradients (13 atoms, 256 k-points): 23 s on 4 vCPUs (AMD EPYC).", "r²SCAN single point (13 atoms, 256 k-points): 34 s on 4 vCPUs (AMD EPYC).", "Together these used 7.3 vCPU-minutes."]}}